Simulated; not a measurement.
{"formula": "RuP2", "space_group": "Pnnm", "property": "the band gap in LAK, TASK, mTASK or HLE17, semilocal stand-ins for a hybrid", "method": {"name": "a meta-GGA made for gaps, starting from the crystal as relaxed in r²SCAN", "program": "VASP 6.6.1", "settings": {"functional": "mTASK"}, "run_in": "mTASK", "in_general": "Each meta-GGA is self-consistent on the ground state's structure and magnetic order, without spin–orbit coupling. In our tests against measured gaps, mean errors for s–p semiconductors and wide-gap insulators were: TASK +0.1 and −0.5 eV, mTASK +0.4 and +0.5, LAK −0.2 and −2.4, HLE17 −0.3 and −1.7, and r²SCAN −0.6 and −2.5. All were low for oxides with empty d shells, and TASK averaged −0.7 in oxides and fluorides. VASP gives the levels, and our own scripts find the band edges. Any check in GPAW calls Libxc through a wrapper of our own for LAK and HLE17, and makes some of its PAW files afresh."}, "values": {"band_gap_in_mTASK_in_eV": 0.73, "excess_of_the_least_direct_gap_over_the_band_gap_in_mTASK_in_eV": 0.57}, "structure": {"cell": {"a": 5.116, "b": 5.902, "c": 2.896}, "sites": [["Ru", "2a", 0, 0, 0], ["P", "4g", 0.1628, 0.3736, 0]], "relaxed_in": "r²SCAN", "starting_structure": "a measured one from the Crystallography Open Database"}, "notes_on_the_results": {"notes": ["Band gap in mTASK, by VASP, on the structure that r²SCAN gave: 0.73 eV, indirect, from a point near k = (0.49, 0.5, 0.14) to a point near k = (0, 0, 0.22). The least direct gap is 1.30 eV, at a point near k = (0, 0.26, 0.24). Here k is in the reciprocal axes of the conventional cell.", "Band gap in r²SCAN itself, by our DFT code in the ground state: 0.62 eV, indirect, from a point near k = (0.49, 0.5, 0.14) to a point near k = (0, 0, 0.22)."]}, "run_times": {"this_calculation": ["VASP, mTASK ground state and band-edge search (6 atoms, 216 k-points): 2.5 min on 16 vCPUs (AMD EPYC)."]}}